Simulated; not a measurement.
{"formula": "Hf3Pd2CuAl3", "space_group": "P-62m", "property": "orbital make-up of the electronic states", "method": {"name": "r²SCAN, with Löwdin's projections of the states", "program": "our DFT code", "known_error": "In our tests on 61 crystals, our DFT code and VASP agreed within 0.05 eV on a centre and 1 point on a share nine times in ten, but another choice of orbitals often changes a share by 10 to 60% of itself, and typically moves a centre by 0.1 eV, or by 0.3 for an early metal's d and 0.7 for a metal's p."}, "notes": ["Our DFT code projects the states on free atoms' orbitals, made orthogonal by Löwdin's method, and our own script averages over energy, so counts and shares are approximate.", "A shell's centre is the mean energy of the middle 80% of its filled states, over all its element's atoms, and its marks are the means around their 10% and 90% points. Its count includes its share of the bonds, so a formally empty shell has one too.", "Energies are from the Fermi level, and states are counted down to −12 eV, or −17 for Hf 5d and Al 3p. A shell may have gaps between its marks, so its centre is a mean and needn't be a level. Weight in a distant band can pull a mark far out, and the centre too.", "Densities of states are of both spins, and are converged to about 5%, except beside narrow peaks and in dips. Those at the Fermi level are averaged over about 0.1 eV, so beside a steep edge they take in its tail.", "The rest of the states lies in shells that aren't named, such as most elements' outer s, or in no orbital, as between the atoms. Most metals' empty p shells aren't projected on, so their neighbours' counts and shares take in part of that weight.", "These states are calculated without spin–orbit coupling, which would split Hf 5d."], "values": {"filled_shells": {"Hf 5d": {"electrons_per_atom": 3.0, "centre_eV": -2.75, "lower_mark_eV": -5.8, "upper_mark_eV": -0.5}, "Pd 4d": {"electrons_per_atom": 9.1, "centre_eV": -4.41, "lower_mark_eV": -5.4, "upper_mark_eV": -2.9}, "Cu 3d": {"electrons_per_atom": 9.6, "centre_eV": -4.31, "lower_mark_eV": -5.1, "upper_mark_eV": -3.4}, "Al 3p": {"electrons_per_atom": 2.5, "centre_eV": -3.33, "lower_mark_eV": -6.9, "upper_mark_eV": -0.8}}, "states_at_the_fermi_level_per_eV_per_atom": 0.4, "mean_states_per_eV_per_atom_in_ranges_from_the_fermi_level": {"−1.5 to 0 eV": 0.49, "−0.3 to 0 eV": 0.33, "0 to 0.3 eV": 0.36, "0 to 1.5 eV": 0.63}, "shares_at_the_fermi_level_percent": {"Hf 5d": 59, "Al 3p": 15, "Pd 4d": 11, "Cu 3d": 3, "the rest": 12}, "states_at_the_fermi_level_per_eV_per_atom_of_its_element": {"Hf 5d": 0.71, "Pd 4d": 0.21, "Cu 3d": 0.095, "Al 3p": 0.18}}, "structure": {"cell": {"a": 7.06, "c": 3.526}, "sites": [["Hf", "3f", 0.3984, 0, 0], ["Pd", "2d", "1/3", "2/3", 0.5], ["Cu", "1a", 0, 0, 0], ["Al", "3g", 0.7514, 0, 0.5]], "relaxed_in": "r²SCAN", "starting_structure": "a calculated one from the Alexandria database"}, "ground_state": {"method": "r²SCAN", "program": "our DFT code", "energy_above_hull_meV_per_atom": 36, "magnetic_order": "none"}, "notes_on_the_results": {"notes": ["Within 1.5 eV of the Fermi level the density of states, per eV and atom and averaged over about 0.1 eV, is highest (0.85) at +0.80 eV. Within 1.5 eV of the Fermi level it is lowest (0.28) at −0.25 eV."]}, "run_times": {"this_property": ["Our DFT code, r²SCAN single point with density of states (9 atoms, 360 k-points, 2,299-point k-mesh for the density of states): 26 s on 16 vCPUs (AMD EPYC)."]}}